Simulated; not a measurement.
{"formula": "BaCoPuSe3", "space_group": "Cmcm", "property": "magnetic ground state among collinear orders", "method": {"name": "r²SCAN+rVV10", "program": "dft", "known_error": "On compounds of Ce, Yb and the actinides in our tests, it told rightly whether a magnet has a net moment or is an antiferromagnet in 29 of 41, and gave moments to 30 of 43 that have no magnetic order."}, "notes": ["The moments are spins alone, and a site's is that within a sphere whose radius is about 0.4 of its atom's shortest bond.", "A label such as Se1 counts that element's sites, in the structure's order.", "The values with spin–orbit coupling rest on a further run, with no atom moved and the spins started along c. All the others leave it out. A small change in an actinide's spin doesn't show that the coupling matters little.", "The polarisation is averaged over about 0.1 eV.", "A partly filled 5f shell has several states in r²SCAN, and a calculation can end in one that is up to 0.1 eV per atom above the lowest, with another gap and another ranking of the magnetic orders. In our tests, r²SCAN's volumes for metals with moments on plutonium ran from 6% too small to 10% too large.", "The moments on plutonium are the spins alone, without the orbital moment, which opposes the spin and is usually as large or larger. The real moments on plutonium, and their order, may be quite different, and in many such metals they vanish. With five 5f electrons plutonium's real moment is about 1 μB at most, and with six it is zero, so a larger spin here doesn't mean a larger real moment.", "The fillings of the 5f orbitals in these states weren't compared, so some of the difference between them may not be a coupling of the spins.", "r²SCAN+rVV10 can give a metal moments that are too large, or that the real one lacks, and can choose the wrong order.", "r²SCAN puts the magnetic metals Cr, Fe and Co too low in energy beside many of their compounds, so this crystal's energy above the hull may be too high."], "caution": "Some of these results are doubtful; see the notes after them.", "structure": {"cell": {"a": 4.234, "b": 13.937, "c": 10.706}, "sites": [["Ba", "4c", 0, 0.2487, 0.25], ["Co", "4c", 0, 0.5206, 0.25], ["Pu", "4a", 0, 0, 0], ["Se", "4c", 0, 0.9277, 0.25], ["Se", "8f", 0, 0.366, 0.5677]], "relaxed_in": "r²SCAN+rVV10", "starting_structure": "a calculated one from the Alexandria database"}, "values": {"magnetic_order": "ferrimagnetic", "kind_of_order_is_decided_in_this_method": true, "net_moment_μB_per_formula_unit": 3.0, "magnetisation_T": 0.22, "site_moments_μB": {"Co": -1.92, "Pu": 4.82, "Se1": -0.06, "Se2": -0.05}, "spin_polarisation_at_fermi_level_percent": 100, "whole_band_gap_of_the_insulating_spin_eV": 1.37, "with_spin_orbit": {"sizes_of_spin_moments_μB": {"Co": 1.9, "Pu": 4.64}, "net_spin_moment_μB_per_formula_unit": 2.86}, "without_it_on_the_same_k_points": {"sizes_of_spin_moments_μB": {"Co": 1.92, "Pu": 4.83}, "net_spin_moment_μB_per_formula_unit": 3.0}, "list_of_orders": [{"order": "the ground state's order (spins opposed in all of the Co–Pu pairs at 3.43 Å, none of the Co–Co pairs at 4.24 Å and all of the Co–Pu pairs at 7.21 Å)", "energy_meV_per_magnetic_atom": -55}, {"order": "spins opposed in all of the Co–Pu pairs at 3.43 Å, none of the Co–Co pairs at 4.24 Å and none of the Co–Pu pairs at 7.21 Å", "energy_meV_per_magnetic_atom": -55}, {"order": "spins opposed in half of the Co–Pu pairs at 3.43 Å, all of the Co–Co pairs at 4.24 Å and all of the Co–Pu pairs at 7.21 Å", "energy_meV_per_magnetic_atom": -32}, {"order": "parallel spins", "energy_meV_per_magnetic_atom": 0}]}, "ground_state": {"method": "r²SCAN+rVV10", "program": "dft", "energy_above_hull_meV_per_atom": 35}, "notes_on_the_results": {"notes": ["By their coarse meshes of k-points, the list's energies can be several meV off.", "Spins are opposed in all of the Co–Pu pairs at 3.42 Å and in none of the Co–Co pairs at 4.23 Å.", "This is the lowest state found from 18 collinear starts. The list's distances and energies, per Co or Pu atom, are from rougher runs with fewer k-points, on the structure relaxed from parallel spins. With the two compared states relaxed and with the full k-points, this state lies 56 meV per Co or Pu atom below parallel spins. The list leaves out further states, from −31 up.", "It is a half-metal, with its gap in the minority spin. DFT can miss strong correlation in the 5f bands of plutonium, so the real states at the Fermi level may be quite different.", "The ground state's bands, in r²SCAN+rVV10, touch or overlap only slightly, and that functional can close a real gap.", "Spin–orbit coupling takes the ground state's density of states at the Fermi level from 0.04 to 0.11 per eV per atom."]}}